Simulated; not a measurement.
{"formula": "NaIn2VF6", "space_group": "R-3m", "property": "effective masses", "method": {"name": "r²SCAN+U without spin–orbit coupling or phonons, as the bare bands' conductivity masses, averaged over each edge's carriers at 300 K", "program": "The DFT code and BoltzTraP2 26.3.1"}, "notes": ["A carrier's mass is the harmonic mean over directions.", "The distance to the next band is the least at one k-point, among the states within 0.1 eV of the edge.", "A density-of-states mass is that of one band with both spins which would hold as many carriers.", "Spin–orbit coupling on its heavy atoms can change the masses markedly.", "The moments are held in their order, which a real crystal may have lost at 300 K. Another order, even of nearly the same energy, can halve or double a heavy mass.", "Values are capped at 50 mₑ. A heavier mass is only rough, and the interpolation's noise can make it far too light.", "These masses can depend strongly on the U, and with the same U two codes differed by a quarter in one of our tests. Real carriers in such a crystal may hop as small polarons, which are left out.", "Coordinates of k are in the reciprocal axes of the conventional cell.", "The remaining notes are on the crystal's structure and ground state.", "In our tests on five chlorides and bromides, the gap in r²SCAN with a U was up to 1.5 eV too narrow. We have tested no fluoride, whose gap may be several eV too narrow.", "r²SCAN+U can choose the wrong magnetic order, or give one to a crystal that really has none."], "caution": "Some of these results are doubtful; see the notes after them.", "values": {"electron_mass_mₑ": 16, "electron_masses_by_direction_mₑ": {"in the ab plane": 13, "along c": 29}, "electron_density_of_states_mass_mₑ": 7.0, "effective_density_of_conduction_states_at_300_K_per_cm3": 4.6e+20, "conduction_bottom_at": "Γ", "distance_to_the_next_conduction_band_of_its_spin_eV": 1.32, "distance_to_the_conduction_bottom_of_the_other_spin_eV": 1.06, "hole_mass_mₑ": 9.1, "hole_masses_by_direction_mₑ": {"in the ab plane": 6.4, "along c": "over 50"}, "hole_density_of_states_mass_mₑ": 13, "effective_density_of_valence_states_at_300_K_per_cm3": 1.1e+21, "valence_top_at": "zone-boundary point k = (0, 0.5, 1)", "distance_to_the_next_valence_band_of_its_spin_eV": 0.0, "distance_to_the_valence_top_of_the_other_spin_eV": 0.78}, "structure": {"cell": {"a": 5.933, "c": 14.936}, "sites": [["Na", "3a", 0, 0, 0], ["In", "6c", 0, 0, 0.2425], ["V", "3b", 0, 0, 0.5], ["F", "18h", 0.157, 0.843, 0.5735]], "relaxed_in": "r²SCAN+U (U = 1 eV on V)", "starting_structure": "a calculated one from the Alexandria database"}, "ground_state": {"method": "r²SCAN+U", "program": "dft", "energy_above_hull_meV_per_atom": 50, "magnetic_order": "ferromagnetic", "kind_of_order_is_decided_in_this_method": false}, "notes_on_the_results": {"notes": ["Holes, whose edge lies at the zone-boundary point k = (0, 0.5, 1): 6.37 mₑ in the ab plane and 61 along c, with a harmonic mean of 9.08. Their density-of-states mass, that of one band with both spins which would hold as many carriers as all their valleys do, is 12.7 mₑ. At the edge's own wavevector, the next band of its spin lies 0.09 eV lower. Among the states within 0.1 eV of the edge, that vertical distance falls to zero. The other spin's edge lies about 0.78 eV lower.", "The gap of these bands, 1.71 eV, is well under HSE06's, 3.28, but HSE06 can overstate the gaps of such compounds, so either may be the nearer.", "The remaining notes are on the crystal's structure and ground state.", "The crystal's relaxation began in space group C2/m with 10 atoms in the primitive cell, and ended within 0.03 Å of the higher symmetry of space group R-3m.", "The magnetic order is undecided, since the lowest states are too close to rank with confidence.", "The gap depends on the order: in r²SCAN+U and on the same k-points, another state, with opposed spins and no net moment, has a gap that is 0.07 eV wider."], "on_the_method": {"known_error": "We have no test on magnets or on bands as narrow as its electrons' and holes', whose masses depend strongly on the functional and the U, and whose real carriers often hop as small polarons."}}, "run_times": {"this_property": ["r²SCAN+U single point with band energies, 5 runs (10 atoms, 240 k-points, spin-polarised): from 12 s (bands at 14 k-points) to 37 s (bands at 320 k-points) on 16 vCPUs (Intel Xeon), summing to 2.0 min.", "BoltzTraP2, band interpolation and Boltzmann transport (10 atoms, 3 bands, 370 irreducible k-points): 6 s on 4 vCPUs (AMD EPYC).", "Together these used 32 vCPU-minutes."]}}